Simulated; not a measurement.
{"formula": "WO3", "space_group": "P2_1/c", "property": "point defect", "of": {"defect": "C on W's site"}, "method": {"name": "DD-RSH-CAM supercell at one k-point, with the atoms relaxed from where r²SCAN left them after a search in PBEsol, and corrected for its size, with r²SCAN's changes of energy in a larger supercell of 160 atoms", "program": "VASP 6.6.1, with our DFT code for the band gap and the permittivities, and pydefect 0.10.1 for the correction", "known_error": "This sort of defect wasn't checked systematically, but donors' levels deeper than 0.1 eV were 0.4 eV from measured ones on average, and anion vacancies' 0.2 eV; those tests had no larger supercell and no relaxation in the hybrid. This method failed a later check on impurities of many sorts, though it would have passed without the cases in Ge. It missed 6 of 24 measured levels, and we allowed at most a fifth. With each missed one put at a band edge, it was off by 19% of the gap on average, and a guess of mid-gap by 28%. That leaves out 82 more, which it hadn't settled or hadn't been run for. Of the 17 in hosts other than Ge it missed 3, and was off by 14%, against that guess's 25%."}, "notes": ["Charges from +2 to −2 were calculated, in a supercell of 64 atoms whose images lie 10.4 Å apart. There, at one mean-value k-point, away from Γ, VASP relaxed 58 defect structures with PBEsol, and then, with r²SCAN, the best at each charge that the defect held. A relaxation stops, often at its first step in the second functional, once it is predicted to gain under 4 meV more in the first or 8 meV in the second, and that gain is counted. One that runs out of steps may have up to 50 meV left. The size correction (after Kumagai and Oba) uses a static permittivity of 10 to 60 by axis.", "Each charge's spin was chosen at a k-point that splits degenerate levels, and in PBEsol unless another came close there, so a higher one may be the true one. Only the nearest neighbours are listed, so longer bonds may be left out.", "The remaining notes are on the crystal's structure and ground state.", "The gap in r²SCAN is typically 20 to 30% too narrow, by our tests."], "values": {"host_band_gap_eV": 3.99, "stable_charges": [2, -2], "transition_levels": [{"charges": "+2/-2", "above_valence_band_eV": 2.55, "below_conduction_band_eV": 1.43}]}, "structure": {"cell": {"a": 5.285, "b": 5.193, "c": 7.742, "beta": 91.37}, "sites": [["W", "4e", 0.2458, 0.2351, 0.2139], ["O", "4e", 0.0395, 0.5372, 0.2827], ["O", "4e", 0.2482, 0.1849, 0.4941], ["O", "4e", 0.4687, 0.5315, 0.7173]], "relaxed_in": "r²SCAN", "starting_structure": "a calculated one from the Materials Project"}, "ground_state": {"method": "r²SCAN", "program": "our DFT code", "energy_above_hull_meV_per_atom": 0, "magnetic_order": "none"}, "notes_on_the_results": {"notes": ["VASP then relaxed the perfect cell and five of the defect's structures in DD-RSH-CAM, on the same lattice. The perfect cell's atoms moved by up to 0.13 Å, which gained 0.68 eV, and the defect's structures were given the same moves beforehand. The valence-band top is the perfect cell's highest level, moved by r²SCAN's step from its k-point to the true top. The gap of 3.99 eV is DD-RSH-CAM's by our DFT code on r²SCAN's structure, plus the 0.05 eV by which relaxing widened it at the cell's k-point. These values leave out spin–orbit coupling, which narrows the ground state's gap by 0.02 eV. DD-RSH-CAM's share of exact exchange falls from 100% at short range to 19% at long range, which is the inverse of the crystal's electronic permittivity, and is half way between at 0.4 Å. Where a band edge is made of d levels whose shell isn't full, DD-RSH-CAM's gap can be far too wide: by 1 to 3 eV in the monoxides from MnO to NiO (Liu et al., 2020, J. Phys.: Condens. Matter 32, 015502). In our tests it is 0.7 eV too wide in TiO₂, whose shell is empty, and in LiCoO₂, whose cobalt has no moment, it is 6.5 eV where HSE06 gives 4.2.", "With r²SCAN, VASP also relaxed the states that are stable or nearly so in a larger supercell, of 160 atoms whose images lie 13.9 Å apart, and corrected them likewise. That changed their energies by +0.08 eV at +2, +0.01 eV at +1, +0.08 eV at 0, +0.01 eV at −1 and −0.05 eV at −2. DD-RSH-CAM wasn't run in that cell, and its energies at those charges are given the same changes.", "As the Fermi level rises through the gap, the defect's charge goes from +2 to −2. (+2/−2) lies 2.55 eV above the valence-band top and 1.43 eV below the conduction-band bottom. It takes more than one electron at once (negative U), and there the charge +1 lies 1.05 eV higher, 0 lies 1.05 eV higher and −1 lies 0.54 eV higher.", "Counting from the valence-band top, the study from r²SCAN's energies, in HSE06's gap of 3.1 eV, has (+2/−2) at 1.74 eV. That puts (+2/−2) 1.35 eV below HSE06's conduction-band bottom.", "At a charge of −2, it has 3 O at 1.26 to 1.30 Å, where W had 5 O at 1.73 to 1.99 Å (of which 2 O are now 2.92 to 2.98 Å away), and lies 1.1 Å off the site. At a charge of +2, with two unpaired electrons and 98% of the atoms' spin on two O, it has 3 O at 1.25 to 1.28 Å, where W had 5 O at 1.73 to 1.99 Å (of which 3 O are now 2.83 to 3.02 Å away), and lies 1.5 Å off the site, and one O atom has moved 1.4 Å off its site, and two O have formed a bond of 1.19 Å.", "The defect's own relaxation in DD-RSH-CAM gained 0.48 eV at +2, 0.60 eV at +1, 0.36 eV at 0, 0.52 eV at −1 and 0.14 eV at −2.", "The functionals r²SCAN, HSE06 and DD-RSH-CAM agree that this defect can turn positive (a donor level) or negative (an acceptor level), and that it is stable at a charge of +2 and −2. A level counts here however deep it is, and needn't dope the crystal. The one level that can be compared is (+2/−2): r²SCAN, HSE06 and DD-RSH-CAM put it 56%, 59% and 64% of the way up their gaps, and differ by 8% of the gap. These results aren't independent: each hybrid starts from r²SCAN's structures and spins and tries no other charge, and r²SCAN takes HSE06's band edges."]}, "run_times": {"this_property": ["Our DFT code, r²SCAN DFPT permittivity and Born charges with their ground state (16 atoms, 72 k-points, further k-points of its own for the field's response): 39 s on 16 vCPUs (Intel Xeon).", "Our DFT code, RPA@r²SCAN dielectric matrix at one q-point with its ground state (16 atoms, 4 k-points, 886 empty bands, 150 eV screening cutoff): 13 s on 16 vCPUs (AMD EPYC).", "Our DFT code, DD-RSH-CAM single point (16 atoms, 48 k-points): 74 s on 16 vCPUs (Intel Xeon).", "Our DFT code, DD-RSH-CAM's screened stand-in single point with band energies (16 atoms, 48 k-points, bands at 4 k-points): 93 s on 16 vCPUs (AMD EPYC).", "Our DFT code, r²SCAN single point (16 atoms, 48 k-points): 5 s on 4 vCPUs (AMD EPYC).", "Our DFT code, HSE06 single point with band energies (16 atoms, 48 k-points, bands at 4 k-points): 72 s on 16 vCPUs (Intel Xeon).", "Our DFT code, r²SCAN single point with band energies (16 atoms, 96 k-points, bands at 4 k-points): 7 s on 4 vCPUs (AMD EPYC).", "Our DFT code, r²SCAN DFPT Γ-point phonons, permittivity and Born charges with their ground state (16 atoms, 72 k-points, further k-points of its own for the field's response): 84 s on 16 vCPUs (Intel Xeon).", "pydefect, finite-size charge corrections, 47 runs: 1 to 4 s each on 4 vCPUs (AMD EPYC), summing to 1.7 min.", "Its runs, timed or not, include those on the perfect crystal, and the semilocal search for the defect's structures."]}}